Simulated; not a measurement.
{"formula": "LiAgBi2S4", "space_group": "P2/m", "property": "relaxed structure and formation energy", "method": {"name": "r²SCAN", "program": "dft", "known_error": "On compounds other than oxides and halides in our tests, it missed measured formation enthalpies by 0.06 eV per atom and volumes by 1.6% on average. Its competing phases and elements may have used any of our builds. Put on one zero, their energies agreed within 0.13 meV per atom in nine of ten, but about one magnetic run in fifty ended in another state."}, "notes": ["A learned potential took the relaxation's first steps, and DFT finished it. No distortion of lower symmetry was looked for, except any that an order of spins or orbitals brings, so the crystal may be unstable against one.", "The values with spin–orbit coupling rest on a further run, with no atom moved. All the others leave it out. In our tests on four compounds of Pb, formation energies lay 0.12 eV per atom below measured enthalpies on average without the coupling, and 0.03 below with it.", "The hull is built from a list of measured and predicted phases of these elements, in the same method. Most of those were relaxed by a learned potential and then loosely by DFT, which in a few left the potential's cell as it was.", "In our tests the cohesive energies of 22 transition metals missed by 0.4 eV per atom on average, and a compound carries its elements' errors in proportion.", "Without spin–orbit coupling, which lowers free atoms of Tl, Pb, Bi and Po, the cohesive energy is too high.", "A label such as Bi1 counts that element's sites, in the structure's order.", "The formation energy is relative to bcc Li, fcc Ag, rhombohedral Bi and orthorhombic S₈.", "Our list of phases has no other structure of this formula, so none was compared.", "r²SCAN puts Cu's and Ag's filled d levels too high, so such a compound's gap is typically 0.6 to 1.1 eV too narrow, and can close.", "With spin–orbit coupling a gap in r²SCAN is usually too narrow, so it needn't be nearer the real one than the gap without."], "structure": {"cell": {"a": 6.781, "b": 3.995, "c": 6.927, "beta": 110.18}, "sites": [["Li", "1a", 0, 0, 0], ["Ag", "1f", 0, 0.5, 0.5], ["Bi", "1e", 0.5, 0.5, 0], ["Bi", "1g", 0.5, 0, 0.5], ["S", "2m", 0.2418, 0, 0.7474], ["S", "2n", 0.2421, 0.5, 0.2447]], "relaxed_in": "r²SCAN", "before_relaxation": {"source": "a calculated one from the Alexandria database", "space_group": "P2/m", "cell": {"a": 6.806, "b": 4.013, "c": 6.951, "beta": 110.23}, "sites": [["Li", "1a", 0, 0, 0], ["Ag", "1f", 0, 0.5, 0.5], ["Bi", "1e", 0.5, 0.5, 0], ["Bi", "1g", 0.5, 0, 0.5], ["S", "2m", 0.2411, 0, 0.7471], ["S", "2n", 0.2413, 0.5, 0.2442]]}}, "values": {"formation_energy_eV_per_atom": -0.577, "energy_above_hull_meV_per_atom": 8, "cohesive_energy_eV_per_atom": 3.18, "band_gap_eV": 0.86, "gap_is_direct": false, "least_direct_gap_eV": 1.67, "density_g_per_cm3": 6.23, "volume_Å3_per_atom": 22.02, "magnetic_order": "none", "formation_energy_with_spin_orbit_eV_per_atom": -0.493, "band_gap_with_spin_orbit_eV": 0.41, "least_direct_gap_with_spin_orbit_eV": 1.18, "dimensions_of_bonding": 3, "is_polar": false, "nearest_neighbours_Å": {"Li–S": 2.76, "Ag–S": 2.77, "Bi–S": 2.82}, "neighbours": {"Li": "6 S (4 at 2.76 and 2 at 2.78 Å) [LiS₆ octahedron]", "Ag": "6 S (4 at 2.77 and 2 at 2.80 Å) [AgS₆ octahedron]", "Bi1": "6 S (2 at 2.82 and 4 at 2.83 Å) [BiS₆ octahedron]", "Bi2": "6 S at 2.84 Å [BiS₆ octahedron]", "S1": "2 Ag at 2.77 Å, 1 Li at 2.78 Å and 3 Bi (2 at 2.83 and 1 at 2.84 Å)", "S2": "2 Li at 2.76 Å, 1 Ag at 2.80 Å and 3 Bi (1 at 2.82 and 2 at 2.84 Å)"}, "shortest_distances_of_other_pairs_Å": {"Li–Bi": 3.92, "Ag–Bi": 3.92, "Li–Li": 4.0, "Ag–Ag": 4.0, "Bi–Bi": 4.0, "Li–Ag": 4.0}, "lowest_mixture_of_other_formulas": [{"formula": "LiBi3S5", "space_group": "C2/m", "share_of_atoms": 0.562, "formation_energy_eV_per_atom": -0.621, "structure_is_from": "OQMD"}, {"formula": "LiBiS2", "space_group": "R-3m", "share_of_atoms": 0.25, "formation_energy_eV_per_atom": -0.849, "structure_is_from": "the Materials Project"}, {"formula": "Ag2S", "space_group": "Cmcm", "share_of_atoms": 0.188, "formation_energy_eV_per_atom": -0.125, "structure_is_from": "the Materials Project"}], "energy_above_that_mixture_meV_per_atom": 8}, "notes_on_the_results": {"notes": ["Through its 6 S, Li shares edges with 2 Li, 4 Ag and 6 Bi, and corners with 6 Bi. Through its 6 S, Ag shares edges with 4 Li, 2 Ag and 6 Bi, and corners with 6 Bi. Through its 6 S, Bi1 shares edges with 4 Li, 2 Ag and 6 Bi, and corners with 6 Ag. Through its 6 S, Bi2 shares edges with 2 Li, 4 Ag and 6 Bi, and corners with 6 Li.", "The relaxed crystal is itself among the listed phases, one from Alexandria.", "No moments survive from a start with parallel spins.", "The band gap is indirect, from the zone-boundary point k = (0, 0.5, 0) to the zone-boundary point k = (0.5, 0, 0). The least direct gap lies at a point near k = (0.52, 0, −0.06). Here k is in the reciprocal axes of the conventional cell."]}, "run_times": {"relaxation_and_ground_state": ["The learned potential PET-MAD, first guess at the structure, which DFT may not use (8 atoms): 19 s on 4 vCPUs (AMD EPYC).", "r²SCAN single point, 3 runs (8 atoms): from 10 s (54 k-points, spin-polarised) to 16 s (240 k-points) on 4 vCPUs (Intel Xeon), summing to 36 s.", "r²SCAN relaxation (8 atoms, 54 k-points, 5 steps): 13 s on 4 vCPUs (Intel Xeon).", "r²SCAN single point with band energies (8 atoms, 120 k-points, bands at 217 k-points): 9 s on 16 vCPUs (Intel Xeon).", "r²SCAN single point with band energies, 3 runs (8 atoms, 120 k-points): from 13 s (bands at 11 k-points) to 15 s (bands at 30 k-points) on 4 vCPUs (Intel Xeon), summing to 41 s.", "r²SCAN+SOC single point with band energies, 2 runs (8 atoms, 80 k-points): 10 s (bands at 14 k-points) and 18 s (with a search for the band edges over many further k-points) on 16 vCPUs (Intel Xeon).", "Together these used 17 vCPU-minutes."]}}